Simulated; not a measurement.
{"formula": "AgMg2GaSe4", "space_group": "I-42m", "property": "relaxed structure and formation energy", "method": {"name": "r²SCAN+rVV10", "program": "dft", "known_error": "On compounds with a large volume per atom in our tests, it missed measured formation enthalpies by 0.06 eV per atom and volumes by 1.7% on average. Its competing phases and elements may have used one too. Put on one zero, their energies agreed within 0.13 meV per atom in nine of ten, but about one magnetic run in fifty ended in another state."}, "notes": ["A learned potential took the relaxation's first steps, and DFT finished it. No distortion of lower symmetry was looked for, except any that an order of spins or orbitals brings, so the crystal may be unstable against one.", "The hull is built from a list of measured and predicted phases of these elements, in the same method. Most of those were relaxed by a learned potential and then loosely by DFT, which in a few left the potential's cell as it was.", "In our tests the cohesive energies of 22 transition metals missed by 0.4 eV per atom on average, and a compound carries its elements' errors in proportion.", "The formation energy is relative to fcc Ag, hcp Mg, α-Ga and trigonal Se.", "Our list of phases has no other structure of this formula, so none was compared.", "r²SCAN+rVV10 puts Cu's and Ag's filled d levels too high, so such a compound's gap is typically 0.6 to 1.1 eV too narrow, and can close."], "values": {"formation_energy_eV_per_atom": -0.977, "energy_above_hull_meV_per_atom": 17, "cohesive_energy_eV_per_atom": 3.56, "band_gap_eV": 1.99, "gap_is_direct": true, "least_direct_gap_eV": 1.99, "density_g_per_cm3": 4.46, "volume_Å3_per_atom": 25.25, "magnetic_order": "none", "dimensions_of_bonding": 3, "is_polar": false, "nearest_neighbours_Å": {"Ga–Se": 2.41, "Mg–Se": 2.56, "Ag–Se": 2.66}, "neighbours": {"Ag": "4 Se at 2.66 Å [AgSe₄ tetrahedron, angles 106 to 117°]", "Mg": "4 Se at 2.56 Å [MgSe₄ tetrahedron]", "Ga": "4 Se at 2.41 Å [GaSe₄ tetrahedron]", "Se": "1 Ga at 2.41 Å, 2 Mg at 2.56 Å and 1 Ag at 2.66 Å"}, "lowest_mixture_of_other_formulas": [{"formula": "MgSe", "space_group": "Fm-3m", "share_of_atoms": 0.5, "formation_energy_eV_per_atom": -1.473, "structure_is_from": "the Materials Project"}, {"formula": "AgGaSe2", "space_group": "I-42d", "share_of_atoms": 0.5, "formation_energy_eV_per_atom": -0.515, "structure_is_from": "the Materials Project"}], "energy_above_that_mixture_meV_per_atom": 17}, "structure": {"cell": {"a": 5.987, "c": 11.27}, "sites": [["Ag", "2a", 0, 0, 0], ["Mg", "4d", 0, 0.5, 0.25], ["Ga", "2b", 0, 0, 0.5], ["Se", "8i", 0.2324, 0.2324, 0.3769]], "relaxed_in": "r²SCAN+rVV10", "before_relaxation": {"source": "a calculated one, made by putting other elements into a structure from the Materials Project or the Crystallography Open Database and relaxing it with the learned potential PET-OMat", "space_group": "I-42m", "cell": {"a": 6.048, "c": 11.49}, "sites": [["Ag", "2a", 0, 0, 0], ["Mg", "4d", 0, 0.5, 0.25], ["Ga", "2b", 0, 0, 0.5], ["Se", "8i", 0.2334, 0.2334, 0.3769]]}}, "notes_on_the_results": {"notes": ["Through its 4 Se, Ag shares corners with 8 Mg and 4 Ga. Through its 4 Se, Mg shares corners with 4 Ag, 4 Mg (Mg–Se–Mg 112°) and 4 Ga. Through its 4 Se, Ga shares corners with 4 Ag and 8 Mg.", "No moments survive from a start with parallel spins.", "The band gap is direct, at Γ."]}, "run_times": {"relaxation_and_ground_state": ["The learned potential PET-MAD, first guess at the structure, which DFT may not use (8 atoms): 10 s on 4 vCPUs (AMD EPYC).", "r²SCAN+rVV10 single point, 2 runs (8 atoms): 9 s (75 k-points, spin-polarised) and 17 s (200 k-points) on 4 vCPUs.", "r²SCAN+rVV10 relaxation (8 atoms, 75 k-points, 4 steps): 16 s on 4 vCPUs (Intel Xeon Platinum 8488C).", "r²SCAN+rVV10 single point with band energies, 2 runs (8 atoms, 75 k-points): 7 s (bands at 3 k-points) and 15 s (bands at 49 k-points) on 4 vCPUs (Intel Xeon 6975P-C).", "Together these used 4.9 vCPU-minutes."]}}